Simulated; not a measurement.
{"formula": "C16H18ClN3O2", "space_group": "P-1", "property": "electric field gradients and quadrupole couplings", "method": {"name": "r²SCAN+rVV10", "program": "dft", "known_error": "In our tests on 74 crystals, 83 quadrupole couplings of various elements lay typically 10% from the measured ones, and within 25% four times in five, though small ones can be far off."}, "notes": ["The gradients are for atoms at rest. Vzz is the tensor's principal value of largest size. A coupling is the size of eQVzz/h, for the isotope's tabulated quadrupole moment Q (Stone, IAEA, INDC(NDS)-0833, 2021). A site's number counts its element's sites in the structure's order.", "Our tests had no ²H, and no ¹⁴N in a molecule. Where water or a CH₃, NH₃ or NH₄ group turns, a measured coupling is an average, and can be far smaller.", "The remaining notes are on the crystal's structure and ground state.", "In a crystal of molecules, the gap in r²SCAN+rVV10 was typically 35 to 45% narrower than by G₀W₀ in our tests."], "caution": "Some of these results are doubtful; see the notes after them.", "values": {"sites": {"C1": {"Vzz_1e21_V_per_m2": 2.91, "asymmetry": 0.15}, "C2": {"Vzz_1e21_V_per_m2": 3.1, "asymmetry": 0.05}, "C3": {"Vzz_1e21_V_per_m2": 2.72, "asymmetry": 0.17}, "C4": {"Vzz_1e21_V_per_m2": 2.75, "asymmetry": 0.14}, "C5": {"Vzz_1e21_V_per_m2": 2.25, "asymmetry": 0.56}, "C6": {"Vzz_1e21_V_per_m2": 2.78, "asymmetry": 0.33}, "C7": {"Vzz_1e21_V_per_m2": -2.3, "asymmetry": 0.17}, "C8": {"Vzz_1e21_V_per_m2": 0.83, "asymmetry": 0.9}, "C9": {"Vzz_1e21_V_per_m2": 1.69, "asymmetry": 0.3}, "C10": {"Vzz_1e21_V_per_m2": -1.11, "asymmetry": 0.56}, "C11": {"Vzz_1e21_V_per_m2": -0.73, "asymmetry": 0.84}, "C12": {"Vzz_1e21_V_per_m2": 3.97, "asymmetry": 0.13}, "C13": {"Vzz_1e21_V_per_m2": 2.75, "asymmetry": 0.2}, "C14": {"Vzz_1e21_V_per_m2": 2.75, "asymmetry": 0.18}, "C15": {"Vzz_1e21_V_per_m2": -3.45, "asymmetry": 0.82}, "C16": {"Vzz_1e21_V_per_m2": -3.49, "asymmetry": 0.71}, "H1": {"Vzz_1e21_V_per_m2": 3.65, "asymmetry": 0.14, "isotope": "2H", "quadrupole_coupling_size_MHz": 0.252, "highest_NQR_line_MHz": 0.198}, "H2": {"Vzz_1e21_V_per_m2": 2.89, "asymmetry": 0.05, "isotope": "2H", "quadrupole_coupling_size_MHz": 0.2, "highest_NQR_line_MHz": 0.152}, "H3": {"Vzz_1e21_V_per_m2": 2.83, "asymmetry": 0.06, "isotope": "2H", "quadrupole_coupling_size_MHz": 0.195, "highest_NQR_line_MHz": 0.15}, "H4": {"Vzz_1e21_V_per_m2": 2.68, "asymmetry": 0.04, "isotope": "2H", "quadrupole_coupling_size_MHz": 0.185, "highest_NQR_line_MHz": 0.141}, "H5": {"Vzz_1e21_V_per_m2": 2.81, "asymmetry": 0.08, "isotope": "2H", "quadrupole_coupling_size_MHz": 0.194, "highest_NQR_line_MHz": 0.149}, "H6": {"Vzz_1e21_V_per_m2": 2.77, "asymmetry": 0.07, "isotope": "2H", "quadrupole_coupling_size_MHz": 0.191, "highest_NQR_line_MHz": 0.147}, "H7": {"Vzz_1e21_V_per_m2": 3.8, "asymmetry": 0.12, "isotope": "2H", "quadrupole_coupling_size_MHz": 0.262, "highest_NQR_line_MHz": 0.205}, "H8": {"Vzz_1e21_V_per_m2": 2.81, "asymmetry": 0.18, "isotope": "2H", "quadrupole_coupling_size_MHz": 0.194, "highest_NQR_line_MHz": 0.154}, "H9": {"Vzz_1e21_V_per_m2": 2.76, "asymmetry": 0.04, "isotope": "2H", "quadrupole_coupling_size_MHz": 0.191, "highest_NQR_line_MHz": 0.145}, "H10": {"Vzz_1e21_V_per_m2": 2.9, "asymmetry": 0.07, "isotope": "2H", "quadrupole_coupling_size_MHz": 0.2, "highest_NQR_line_MHz": 0.154}, "H11": {"Vzz_1e21_V_per_m2": 2.93, "asymmetry": 0.05, "isotope": "2H", "quadrupole_coupling_size_MHz": 0.203, "highest_NQR_line_MHz": 0.154}, "H12": {"Vzz_1e21_V_per_m2": 2.71, "asymmetry": 0.05, "isotope": "2H", "quadrupole_coupling_size_MHz": 0.187, "highest_NQR_line_MHz": 0.143}, "H13": {"Vzz_1e21_V_per_m2": 3.31, "asymmetry": 0.11, "isotope": "2H", "quadrupole_coupling_size_MHz": 0.229, "highest_NQR_line_MHz": 0.178}, "H14": {"Vzz_1e21_V_per_m2": 2.71, "asymmetry": 0.08, "isotope": "2H", "quadrupole_coupling_size_MHz": 0.187, "highest_NQR_line_MHz": 0.144}, "H15": {"Vzz_1e21_V_per_m2": 2.8, "asymmetry": 0.06, "isotope": "2H", "quadrupole_coupling_size_MHz": 0.193, "highest_NQR_line_MHz": 0.148}, "H16": {"Vzz_1e21_V_per_m2": 2.62, "asymmetry": 0.1, "isotope": "2H", "quadrupole_coupling_size_MHz": 0.181, "highest_NQR_line_MHz": 0.141}, "H17": {"Vzz_1e21_V_per_m2": 2.69, "asymmetry": 0.04, "isotope": "2H", "quadrupole_coupling_size_MHz": 0.186, "highest_NQR_line_MHz": 0.141}, "H18": {"Vzz_1e21_V_per_m2": 3.76, "asymmetry": 0.1, "isotope": "2H", "quadrupole_coupling_size_MHz": 0.26, "highest_NQR_line_MHz": 0.201}, "O1": {"Vzz_1e21_V_per_m2": -14.6, "asymmetry": 0.74, "isotope": "17O", "quadrupole_coupling_size_MHz": 9.02, "highest_NQR_line_MHz": 2.49}, "O2": {"Vzz_1e21_V_per_m2": -13.0, "asymmetry": 0.86, "isotope": "17O", "quadrupole_coupling_size_MHz": 8.02, "highest_NQR_line_MHz": 2.17}, "N1": {"Vzz_1e21_V_per_m2": 5.1, "asymmetry": 0.94, "isotope": "14N", "quadrupole_coupling_size_MHz": 2.52, "highest_NQR_line_MHz": 2.48}, "N2": {"Vzz_1e21_V_per_m2": -8.49, "asymmetry": 0.71, "isotope": "14N", "quadrupole_coupling_size_MHz": 4.2, "highest_NQR_line_MHz": 3.89}, "N3": {"Vzz_1e21_V_per_m2": 2.15, "asymmetry": 0.36, "isotope": "14N", "quadrupole_coupling_size_MHz": 1.06, "highest_NQR_line_MHz": 0.891}, "Cl": {"Vzz_1e21_V_per_m2": -0.8, "asymmetry": 0.46, "Vzz_axis": "at 87° to the line to its nearest atom, an H", "isotope": "35Cl", "quadrupole_coupling_size_MHz": 1.57, "highest_NQR_line_MHz": 0.814}}}, "structure": {"cell": {"a": 6.602, "b": 9.344, "c": 12.147, "alpha": 93.27, "beta": 96.48, "gamma": 93.54}, "sites": [["C", "2i", 0.1087, 0.104, 0.184], ["C", "2i", 0.1215, 0.9812, 0.2435], ["C", "2i", 0.141, 0.2388, 0.2395], ["C", "2i", 0.1705, 0.9941, 0.3585], ["C", "2i", 0.1885, 0.2517, 0.3549], ["C", "2i", 0.2059, 0.1283, 0.4157], ["C", "2i", 0.2224, 0.388, 0.4186], ["C", "2i", 0.2419, 0.2808, 0.6036], ["C", "2i", 0.2481, 0.4063, 0.5333], ["C", "2i", 0.2682, 0.557, 0.5555], ["C", "2i", 0.2811, 0.1413, 0.5382], ["C", "2i", 0.3028, 0.6425, 0.6597], ["C", "2i", 0.3132, 0.5822, 0.7631], ["C", "2i", 0.331, 0.7927, 0.6592], ["C", "2i", 0.3587, 0.6699, 0.8586], ["C", "2i", 0.3724, 0.8756, 0.7567], ["H", "2i", 0.0563, 0.3477, 0.9304], ["H", "2i", 0.0739, 0.0956, 0.0943], ["H", "2i", 0.0966, 0.8752, 0.201], ["H", "2i", 0.0926, 0.2705, 0.635], ["H", "2i", 0.1301, 0.3344, 0.1931], ["H", "2i", 0.1838, 0.8973, 0.4037], ["H", "2i", 0.2229, 0.4152, 0.0208], ["H", "2i", 0.2254, 0.5484, 0.2985], ["H", "2i", 0.2151, 0.0501, 0.5776], ["H", "2i", 0.2894, 0.4682, 0.7714], ["H", "2i", 0.3226, 0.8424, 0.581], ["H", "2i", 0.3569, 0.296, 0.6762], ["H", "2i", 0.3524, 0.1986, 0.9356], ["H", "2i", 0.372, 0.6299, 0.9409], ["H", "2i", 0.3972, 0.9912, 0.763], ["H", "2i", 0.4307, 0.8723, 0.9281], ["H", "2i", 0.4469, 0.1314, 0.5462], ["H", "2i", 0.4387, 0.8047, 0.1062], ["O", "2i", 0.1954, 0.3362, 0.9641], ["O", "2i", 0.4606, 0.1333, 0.9247], ["N", "2i", 0.2288, 0.5212, 0.3796], ["N", "2i", 0.2577, 0.6252, 0.46], ["N", "2i", 0.3878, 0.8126, 0.8538], ["Cl", "2i", 0.2479, 0.6114, 0.1367]], "relaxed_in": "r²SCAN+rVV10", "starting_structure": "a measured one from the Crystallography Open Database"}, "ground_state": {"method": "r²SCAN+rVV10", "program": "dft", "energy_above_hull_meV_per_atom": 164, "magnetic_order": "none"}, "notes_on_the_results": {"notes": ["By Löwdin's projections, Cl's p orbital along the axis of Vzz holds 1.90 electrons, and the two across it 1.88 each on average. These counts move charge from anions to cations, so they compare only between sites with like neighbours, and to about 0.03 electron. In our tests an imbalance of under 0.2 electron followed the gradient poorly.", "Where the asymmetry is near 1, Vzz's sign and axis say little."]}, "run_times": {"this_property": ["r²SCAN+rVV10 single point with electric field gradients (80 atoms, 60 k-points): 43 s on 16 vCPUs (Intel Xeon).", "r²SCAN+rVV10 single point (80 atoms, 60 k-points): 36 s on 16 vCPUs (AMD EPYC).", "Together these used 21 vCPU-minutes."]}}